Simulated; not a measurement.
{"title": "HCl breaking the Ge–Si back bond of (*Si)₂GeCl₂, on Si₀.₅Ge₀.₅(100)-(2×1), with one Cl on each dimer atom (after 1 Cl₂), at site 2", "sort": "cleavage of a back bond", "process": "chemical etching, by neutral molecules or atoms in a vacuum, with no ions, light or solvent", "equation": "(*Si)₂GeCl₂ + HCl(g) → (*Si)GeCl₃ + *SiH", "notation": "A star marks an atom that is bound to the rest of the solid, a dot a dangling bond, and (g) one molecule or atom in the gas.", "surface": "Si₀.₅Ge₀.₅(100)-(2×1), with one Cl on each dimer atom. The surface had already been through (*Si)₂(*SiCl)GeCl + Cl₂(g) → (*Si)₂GeCl₂ + *SiCl₂. Each earlier step gave the lowest such product that a search found, whatever its barrier.", "molecules": ["HCl, hydrogen chloride"], "series": [{"series": "A molecule breaks one of a surface atom's bonds (the proton's relay: none; the surface: Si₀.₅Ge₀.₅(100)-(2×1), with one Cl on each dimer atom; the site: 2; the bond: to *Si (a back bond); the atom's end groups: Cl₂; the atom's bonds to the solid: 2; the earlier steps: 1 × Cl₂)", "what_changes": "the etchant", "here": "HCl"}, {"series": "A molecule breaks one of a surface atom's bonds (the etchant: HCl; the proton's relay: none; the atom's end groups: Cl₂; the atom's bonds to the solid: 2; the earlier steps: 1 × Cl₂; the kind of bond: one to the solid)", "what_changes": "the surface and its site, and where an atom has unlike bonds the one that breaks", "here": "Si₀.₅Ge₀.₅(100)-(2×1), with one Cl on each dimer atom; site 2; (*Si)₂GeCl₂; bond to *Si (a back bond)"}, {"series": "A molecule breaks one of a surface atom's bonds (the etchant: HCl; the proton's relay: none; the surface: Si₀.₅Ge₀.₅(100)-(2×1), with one Cl on each dimer atom; the site: 2; the atom's end groups at first: Cl; the kind of bond: one to the solid; the earlier steps' gas: Cl₂)", "what_changes": "the number of earlier steps on that atom, and where an atom has unlike bonds the one that breaks", "here": "1, (*Si)₂GeCl₂, bond to *Si (a back bond)"}, {"series": "A molecule breaks one of a surface atom's bonds (the etchant: HX; the proton's relay: none; the surface: Si₀.₅Ge₀.₅(100)-(2×1), with one X on each dimer atom; the site: atom 50, (*Si)₂GeX₂; the bond: to *Si (a back bond); the atom's end groups: X₂; the atom's bonds to the solid: 2; the earlier steps: 1 × X₂)", "what_changes": "the halogen X", "here": "Cl"}], "method": {"slab": "The slab was cut from the bulk crystal, with 7 atomic layers and an H-capped back. The lowest 2 layers and their H are held. For this record DFT relaxed all but the 32 held atoms of the slab's 82 (Ge₂₈Si₂₈H₁₆Cl₁₀), in a periodic cell of 11.07 by 11.07 Å at 90° (1.22 nm²) that is 27.5 Å high.", "dft": "Plane-wave PAW DFT, with a cutoff of 510 eV (around which the plane waves fade out), a 2×2 mesh of k-points shifted from Γ by 0.5 and 0.5 of a step, Gaussian smearing of 0.01 eV and a dipole correction. Each gas is one molecule in a box, at the same cutoff. Structures were converged on r²SCAN+rVV10's own forces, to 0.03 eV/Å unless a doubt says otherwise, by our optimiser, in which a learned potential only chooses the next point. Each energy is then a single point with a search for lower electronic states, magnetic ones included. The values in HSE06-D3(BJ), rev-vdW-DF2 and RPBE are such single points on r²SCAN+rVV10's structures, and not those methods' own minima or saddles. RPBE has no dispersion term, so can put a state that dispersion binds, as it does a large adsorbed molecule, far too high.", "search": "Paths were searched with the potential PET-MAD (PET-MAD-S 1.6, learned from r²SCAN without spin), with D3(BJ) added. From 2 choices of reacting atoms it relaxed 96 poses with the bonds half made, tried to climb from 2 of them to saddles, and drove the bonds from 10 other starts, and found 10 paths, repeats included. 4 of the lowest paths were then tried in DFT. The record gives one that runs downhill from the gas if there is one, and otherwise the lowest, preferring those without side reactions. Each saddle has a negative curvature in DFT, and was followed down on both sides. A lower path, or another reaction altogether, may exist. Any barrier between the gas and the path's start wasn't searched for in DFT. Beside those counts, a second search from 22 new starts, with another learned potential, offered DFT two further paths. The path that is given came from it. The lowest product was also sought by a second search, from new starts.", "clusters": "A value “on a cluster” is the slab's in HSE06-D3(BJ), plus the named method's less HSE06-D3(BJ)'s on H13Cl3GeSi5, which is cut from each structure around the reacting atoms, with H on its 12 cut bonds. A gas is its own cluster. Those runs are the DFT code's, all-electron and scalar-relativistic, with the functionals in x2c-TZVPPall with added diffuse functions, and with no counterpoise correction. CCSD(T) is on restricted Hartree–Fock orbitals, with a frozen core and frozen natural orbitals, in x2c-TZVPPall, and MP2 adds the step to x2c-QZVPPall with diffuse functions, without extrapolating. Whatever the cluster leaves out, such as most of a molecule's binding by dispersion, stays the hybrid's. As a test of the cut, the change from r²SCAN+rVV10 to HSE06-D3(BJ) in the barrier differs by 0.05 eV between cluster and slab, or 3% of that value.", "zero_point_terms": "They are harmonic, from the vibrations of 10 atoms at and around the reacting bonds, with all the others held.", "warnings": "The optimiser's points go through the program's interface for dynamics, which can warn of a trajectory's energy whenever the search jumps to an unrelated structure. A real change of electronic state at a given structure shows against its single point, and is then listed as a doubt."}, "known_errors": ["Where 17 saddles from the same search were set against experiments, mostly for small molecules on silicon and metals, r²SCAN+rVV10's energy from the gas was off by 0.38 eV on average (70% of their mean size), and too low in 16. Against seven measured activation energies of eliminations from silanes, halodisilanes and germanes in the gas, r²SCAN+rVV10 with zero-point terms was off by 0.18 eV on average (8%), and missed our mark on the changes between like reactions (0.28 eV off, or about 100% of their mean size). On those molecules ωB97M-V (7%) and CCSD(T) (5%) met our marks. The highest step of one atom's removal didn't predict the measured activation energies of eight whole etches of Si and SiO₂, and missed our mark. Three of those, all by halogens or their atoms, had a stage for which no path to a stable product was found, and the other five were off by 0.8 eV on average (about 80%).", "In a random 44 steps with a whole barrier, a harder search from another seed moved that by a mean 0.04 eV (3%), and lowered no highest saddle by over 0.05 eV, but in two it found only a barrier 0.3 or 0.5 eV (5 or 48%) higher. Of eight with a partial or stray path, it lowered one by 1.05 eV (75% of those barriers' mean). Of 11 with no barrier, it gave a saddle in one. ", "Energies are electronic ones, extrapolated to no smearing, with no zero-point, thermal or entropy terms and no spin–orbit coupling. They hold for this slab and coverage, and the slab's size wasn't varied for this case.", "A surface that earlier steps prepared may not be in its lowest form. "], "doubts": ["The alloy is one random arrangement, with each layer half Ge and every dimer Si–Ge, whereas Ge gathers at a real face.", "Some of these results are doubtful; see the notes after them."], "reacting_bonds": {"mechanism_searched": "The reacting Ge atom gains Cl, and the Si atom from which it parts gains H.", "site_and_mechanism": "directly", "bonds_to_form": ["Ge50–Cl83", "Si42–H84"], "bonds_to_break": ["Cl83–H84", "Ge50–Si42"]}, "outcome": "One saddle was found on the path.", "values": [{"quantity": "barrier", "definition": "The energy of the saddle less that of the adsorbed complex. The path itself starts 0.03 eV above the latter, and no barrier between those two was calculated.", "eV": {"r²SCAN+rVV10": 1.46, "CCSD(T) on a cluster": 1.8, "HSE06-D3(BJ)": 1.52, "rev-vdW-DF2": 1.29, "RPBE": 1.51, "ωB97M-V on a cluster": 1.63}, "agreement": "The slab's 3 methods with dispersion span 0.23 eV, or 16% of r²SCAN+rVV10's value.", "zero_point_term_to_add_eV": {"r²SCAN+rVV10": -0.03}}, {"quantity": "saddle's energy from the gas", "definition": "The energy of the saddle less that of the reactants apart. It's negative where the saddle lies below the gas's level.", "eV": {"r²SCAN+rVV10": 1.27, "CCSD(T) on a cluster": 1.62, "HSE06-D3(BJ)": 1.33, "rev-vdW-DF2": 1.12, "RPBE": 1.58, "ωB97M-V on a cluster": 1.46}, "agreement": "The slab's 3 methods with dispersion agree on the sign, and span 0.21 eV, or 17% of r²SCAN+rVV10's value. RPBE, without dispersion, has the same sign as r²SCAN+rVV10.", "zero_point_term_to_add_eV": {"r²SCAN+rVV10": 0.0}}, {"quantity": "reverse barrier", "definition": "The energy of the saddle less that of the path's end.", "eV": {"r²SCAN+rVV10": 2.12, "CCSD(T) on a cluster": 2.41, "HSE06-D3(BJ)": 2.1, "rev-vdW-DF2": 1.8, "RPBE": 1.7, "ωB97M-V on a cluster": 2.34}, "agreement": "The slab's 3 methods with dispersion span 0.32 eV, or 15% of r²SCAN+rVV10's value.", "zero_point_term_to_add_eV": {"r²SCAN+rVV10": -0.07}}, {"quantity": "largest rise", "definition": "Each method's own largest rise from one state to a later one, between the reactants and the products, among the states that it calculated. In r²SCAN+rVV10 it's from the adsorbed complex to the saddle.", "eV": {"r²SCAN+rVV10": 1.46, "CCSD(T) on a cluster": 1.8, "HSE06-D3(BJ)": 1.52, "rev-vdW-DF2": 1.29, "RPBE": 1.58, "ωB97M-V on a cluster": 1.63}, "agreement": "The slab's 3 methods with dispersion span 0.23 eV, or 16% of r²SCAN+rVV10's value.", "zero_point_term_to_add_eV": {"r²SCAN+rVV10": -0.03}}, {"quantity": "adsorption energy", "definition": "The energy of the adsorbed complex less that of the reactants apart. It's negative where the gas binds, before it reacts. Only places near the reacting sites were searched.", "eV": {"r²SCAN+rVV10": -0.19, "CCSD(T) on a cluster": -0.18, "HSE06-D3(BJ)": -0.2, "rev-vdW-DF2": -0.17, "RPBE": 0.07, "ωB97M-V on a cluster": -0.18}, "agreement": "The slab's 3 methods with dispersion agree on the sign, and span 0.03 eV, or 16% of r²SCAN+rVV10's value. RPBE, without dispersion, has the opposite sign to r²SCAN+rVV10.", "zero_point_term_to_add_eV": {"r²SCAN+rVV10": 0.03}}, {"quantity": "reaction energy", "definition": "The energy of the path's end less that of the reactants apart. It's negative where the step releases energy. The product is the minimum in which this path ends, and may not be the lowest.", "eV": {"r²SCAN+rVV10": -0.85, "CCSD(T) on a cluster": -0.79, "HSE06-D3(BJ)": -0.77, "rev-vdW-DF2": -0.68, "RPBE": -0.12, "ωB97M-V on a cluster": -0.88}, "agreement": "The slab's 3 methods with dispersion agree on the sign, and span 0.17 eV, or 20% of r²SCAN+rVV10's value. RPBE, without dispersion, has the same sign as r²SCAN+rVV10.", "zero_point_term_to_add_eV": {"r²SCAN+rVV10": 0.07}}], "rate_constants": {"about": "log₁₀ of rates in s⁻¹ over one saddle at one site, by harmonic transition-state theory. Each takes its method's energies, and r²SCAN+rVV10's quantum vibrations of the atoms that the zero-point terms cover, with those under 50 cm⁻¹ raised to that. The spread is that of the methods with dispersion. It isn't the whole error, since tunnelling, other paths, anharmonic motion and the other atoms' entropy are left out. None is given where a barrier is too low for the theory, or from a molecule that the method binds by under 3kT. They haven't been checked against measurements, and aren't rates of growth or etching.", "tables": [{"of": "From the gas over the saddle. It's for a free site and an ideal gas at 1 Torr, and holds while adsorbed molecules mostly desorb again. None is given where they would mostly fill the site.", "rates": [{"celsius": 25, "log10_per_second": {"r²SCAN+rVV10": -18.4, "CCSD(T) on a cluster": -24.4, "HSE06-D3(BJ)": -19.4, "rev-vdW-DF2": -15.9, "RPBE": -23.7, "ωB97M-V on a cluster": -21.6}, "spread_in_decades": 8.5}, {"celsius": 250, "log10_per_second": {"r²SCAN+rVV10": -9.0, "CCSD(T) on a cluster": -12.4, "HSE06-D3(BJ)": -9.6, "rev-vdW-DF2": -7.6, "RPBE": -12.1, "ωB97M-V on a cluster": -10.8}, "spread_in_decades": 4.8}, {"celsius": 600, "log10_per_second": {"r²SCAN+rVV10": -3.9, "CCSD(T) on a cluster": -6.0, "HSE06-D3(BJ)": -4.3, "rev-vdW-DF2": -3.1, "RPBE": -5.7, "ωB97M-V on a cluster": -5.0}, "spread_in_decades": 2.9}]}, {"of": "From the adsorbed complex over the saddle. The molecule can desorb instead, so this doesn't rank gases by how readily they react.", "rates": [{"celsius": 25, "log10_per_second": {"r²SCAN+rVV10": -12.4, "CCSD(T) on a cluster": -18.2, "HSE06-D3(BJ)": -13.6, "rev-vdW-DF2": -9.6, "RPBE": null, "ωB97M-V on a cluster": -15.4}, "spread_in_decades": 8.6}, {"celsius": 250, "log10_per_second": {"r²SCAN+rVV10": -2.0, "CCSD(T) on a cluster": -5.3, "HSE06-D3(BJ)": -2.7, "rev-vdW-DF2": -0.4, "RPBE": null, "ωB97M-V on a cluster": -3.7}, "spread_in_decades": 4.9}]}, {"of": "Backwards from the path's end over the saddle.", "rates": [{"celsius": 25, "log10_per_second": {"r²SCAN+rVV10": -21.3, "CCSD(T) on a cluster": -26.2, "HSE06-D3(BJ)": -21.0, "rev-vdW-DF2": -15.9, "RPBE": -14.2, "ωB97M-V on a cluster": -24.9}, "spread_in_decades": 10.3}, {"celsius": 250, "log10_per_second": {"r²SCAN+rVV10": -6.0, "CCSD(T) on a cluster": -8.8, "HSE06-D3(BJ)": -5.8, "rev-vdW-DF2": -2.9, "RPBE": -2.0, "ωB97M-V on a cluster": -8.1}, "spread_in_decades": 5.9}, {"celsius": 600, "log10_per_second": {"r²SCAN+rVV10": 2.1, "CCSD(T) on a cluster": 0.5, "HSE06-D3(BJ)": 2.3, "rev-vdW-DF2": 4.0, "RPBE": 4.6, "ωB97M-V on a cluster": 0.9}, "spread_in_decades": 3.5}]}]}, "notes": ["A separate search over sites and conformers found no product of this equation alone that lies more than 0.05 eV below this path's."], "states": {"about": "All of these are r²SCAN+rVV10's, unless a key names another method. An atom's number is its place in the cell, and a bonded neighbour is any atom within about 1.3 times the sum of the covalent radii, which at a saddle can be a mere contact. Energies count from the surface before the step, with any arriving gas far away. An imaginary wavenumber is from DFT's curvature along a direction that the optimiser's model gave, so its size is a lower limit. Stiff vibrations are the harmonic ones above 1300 cm⁻¹, of the atoms around the reacting bonds alone. Bader's charges are left out where their basins were doubtful, and on a slab with covalent bonds between like atoms, where their signs can mislead. Löwdin's are on another scale, and are too positive by the electrons that their orbitals miss, as their mean shows. A slab's gap and edges are those of the whole thin slab at its k-points, surface states and underside included, so they aren't the material's own. Those points omit Γ, so they can overstate even the slab's gap, and serve only to compare states. Where a molecule has no bound empty level, its LUMO is a state of its box. The dipole is the whole cell's, and is positive where its positive end is on top.", "in_order": [{"state": "the surface before the step", "is": "a minimum", "lengths_Å": {"Ge50–Si42": 2.46}, "bonded_neighbours_Å": {"Si42": "Si37 2.35, Si49 2.37, Si34 2.43, Ge50 2.46", "Ge50": "Cl74 2.14, Cl81 2.24, Si47 2.37, Si42 2.46"}, "loewdin_charges_e": {"Si42": 0.03, "Ge50": 0.49, "mean of all atoms": 0.04}, "gap_eV": {"r²SCAN+rVV10": 1.48, "HSE06-D3(BJ)": 1.9}, "band_edges_from_the_vacuum_eV": {"r²SCAN+rVV10": {"highest_filled": -6.29, "lowest_empty": -4.82}, "HSE06-D3(BJ)": {"highest_filled": -6.58, "lowest_empty": -4.69}}, "dipole_e_Å": -0.89}, {"state": "the arriving gas", "is": "a molecule of HCl", "lengths_Å": {"Cl83–H84": 1.28}, "stiff_vibrations_per_cm": [2972], "bonded_neighbours_Å": {"Cl83": "H84 1.28", "H84": "Cl83 1.28"}, "loewdin_charges_e": {"Cl83": -0.19, "H84": 0.28, "mean of all atoms": 0.05}, "homo_lumo_gap_eV": {"r²SCAN+rVV10": 7.77, "HSE06-D3(BJ)": 8.29}}, {"state": "the adsorbed complex", "is": "a minimum off the path, the lowest that was found with the gas whole, which may lie at another site", "energy_eV": -0.19, "lengths_Å": {"Cl83–H84": 1.28, "H84–Cl74": 2.56, "Cl83–Cl76": 3.66}, "stiff_vibrations_per_cm": [2890], "bonded_neighbours_Å": {"Cl74": "Ge50 2.16", "Cl76": "Ge52 2.16", "Cl83": "H84 1.28", "H84": "Cl83 1.28"}, "loewdin_charges_e": {"Cl74": -0.2, "Cl76": -0.21, "Cl83": -0.2, "H84": 0.25, "mean of all atoms": 0.04}, "gap_eV": {"r²SCAN+rVV10": 1.47, "HSE06-D3(BJ)": 1.9}, "dipole_e_Å": -1.08}, {"state": "the path's start", "is": "a minimum", "energy_eV": -0.16, "lengths_Å": {"Ge50–Cl83": 4.73, "Si42–H84": 4.88, "Cl83–H84": 1.28, "Ge50–Si42": 2.46}}, {"state": "the saddle", "is": "a saddle", "energy_eV": 1.27, "lengths_Å": {"Ge50–Cl83": 2.54, "Si42–H84": 2.77, "Cl83–H84": 1.31, "Ge50–Si42": 3.91}, "angles_deg": {"H84–Cl83–Ge50": 99, "Si42–Ge50–Cl83": 70, "Cl83–H84–Si42": 140, "Ge50–Si42–H84": 51}, "imaginary_wavenumber_per_cm": 294, "stiff_vibrations_per_cm": [2514], "bonded_neighbours_Å": {"Si42": "Si49 2.35, Si34 2.35, Si37 2.37", "Ge50": "Cl74 2.15, Cl81 2.16, Cl83 2.54, Si47 2.53", "Cl83": "H84 1.31, Ge50 2.54", "H84": "Cl83 1.31"}, "loewdin_charges_e": {"Si42": -0.28, "Ge50": 0.62, "Cl83": 0.05, "H84": 0.25, "mean of all atoms": 0.04}, "gap_eV": {"r²SCAN+rVV10": 0.72, "HSE06-D3(BJ)": 1.05}, "dipole_e_Å": -0.67}, {"state": "the path's end", "is": "a minimum", "energy_eV": -0.85, "lengths_Å": {"Ge50–Cl83": 2.15, "Si42–H84": 1.48, "Cl83–H84": 2.75, "Ge50–Si42": 4.1}, "stiff_vibrations_per_cm": [2194], "bonded_neighbours_Å": {"Si42": "H84 1.48, Si34 2.34, Si37 2.35, Si49 2.35", "Ge50": "Cl81 2.15, Cl83 2.15, Cl74 2.16, Si47 2.46", "Cl83": "Ge50 2.15", "H84": "Si42 1.48"}, "loewdin_charges_e": {"Si42": 0.15, "Ge50": 0.72, "Cl83": -0.2, "H84": -0.08, "mean of all atoms": 0.04}, "gap_eV": {"r²SCAN+rVV10": 1.59, "HSE06-D3(BJ)": 2.01}, "dipole_e_Å": -0.93}]}, "structures": {"about": "Positions in Å of the reacting groups and the atoms that hold them, with the vacuum along +z. The minima and saddles are r²SCAN+rVV10's. The slab is periodic in its plane, so two bonded atoms may be printed a cell apart.", "the path's start": "Si34 5.59 8.27 12.70; Si37 8.36 5.50 12.41; Si42 7.10 6.79 13.91; Si47 9.76 9.87 13.80; Si49 6.11 5.04 15.17; Ge50 8.54 8.36 15.14; Cl74 6.94 8.99 16.46; Cl81 10.17 8.36 16.67; Cl83 7.84 7.23 19.69; H84 7.62 7.92 18.62", "the saddle": "Si34 5.57 8.23 12.60; Si37 8.24 5.64 12.44; Si42 7.13 7.10 13.95; Si47 9.85 9.75 14.05; Si49 6.06 5.25 14.93; Ge50 9.14 9.34 16.44; Cl74 8.40 11.32 16.87; Cl81 10.39 8.94 18.16; Cl83 7.19 8.25 17.65; H84 6.73 7.51 16.66", "the path's end": "Si34 5.51 8.31 12.54; Si37 8.27 5.53 12.32; Si42 6.96 6.89 13.71; Si47 9.85 9.78 14.14; Si49 6.05 5.20 15.07; Ge50 8.85 9.40 16.35; Cl74 8.42 11.48 16.73; Cl81 10.07 8.91 18.05; Cl83 6.96 8.43 16.72; H84 8.00 7.79 14.26"}, "notes_on_the_results": {"doubts": ["The layer is crowded, with a Cl of the reacting atom 2.98 Å from another atom's, and the energies include that strain or its relief."]}, "run_times": ["search for the lowest product with the learned potential PET-MAD and D3(BJ), 2 runs (82 to 84 atoms): 223 to 290 s each on 16 vCPUs (AMD EPYC).", "r²SCAN+rVV10 relaxation, with the learned potential PET-MAD choosing the steps, 9 runs (80 to 84 atoms): 36 to 160 s each on 16 vCPUs (AMD EPYC, AMD EPYC 9755, Intel Xeon, Intel Xeon 6975P-C).", "r²SCAN+rVV10 single point, with a search for lower electronic states, 12 runs (80 to 84 atoms): 76 to 314 s each on 16 vCPUs (AMD EPYC, AMD EPYC 9755, Intel Xeon).", "r²SCAN+rVV10 relaxation of a molecule in the DFT code, with the learned potential PET-MAD choosing the steps, 2 runs (2 atoms): 10 to 11 s each on 8 vCPUs (AMD EPYC).", "r²SCAN+rVV10 single point of a molecule in the DFT code, with a search for lower electronic states, 2 runs (2 atoms): 13 to 14 s each on 8 vCPUs (AMD EPYC).", "relaxations with the learned potential PET-MAD and D3(BJ) (82 atoms): 126 s on 8 vCPUs (AMD EPYC).", "search for the step's paths with the learned potential PET-MAD and D3(BJ) (84 atoms): 1,998 s on 16 vCPUs (AMD EPYC).", "starts for a second search with the learned potential PET-MAD and D3(BJ) (84 atoms): 126 s on 8 vCPUs (Intel Xeon).", "searches for saddles and their ends with a learned potential, and not DFT (84 atoms): 37 s on one shared H100.", "single points on a second search's paths with the learned potential PET-MAD and D3(BJ) (84 atoms): 42 s on 4 vCPUs (Intel Xeon).", "r²SCAN+rVV10 search for saddles and their ends in the DFT code, with the learned potential PET-MAD choosing the steps (84 atoms): 1,147 s on 16 vCPUs (Intel Xeon 6975P-C).", "first guesses at the step's saddles with the learned potential PET-MAD and D3(BJ) (84 atoms): 294 s on 16 vCPUs (AMD EPYC).", "relaxations with a learned potential, and not DFT (84 atoms): 46 s on one shared H100.", "checks of the proposed structures with the learned potential PET-MAD and D3(BJ) (84 atoms): 20 s on 8 vCPUs (AMD EPYC).", "rev-vdW-DF2 single point of a molecule in the DFT code, with a search for lower electronic states (2 atoms): 8 s on 8 vCPUs (AMD EPYC).", "RPBE single point of a molecule in the DFT code, with a search for lower electronic states (2 atoms): 5 s on 8 vCPUs (AMD EPYC).", "HSE06-D3(BJ) single point of a molecule in the DFT code, with a search for lower electronic states (2 atoms): 11 s on 8 vCPUs (AMD EPYC).", "rev-vdW-DF2 single point, with a search for lower electronic states (82 atoms): 57 s on 16 vCPUs (AMD EPYC).", "RPBE single point, with a search for lower electronic states (82 atoms): 59 s on 16 vCPUs (AMD EPYC).", "HSE06-D3(BJ) single point, with a search for lower electronic states (82 atoms): 734 s on 16 vCPUs (Intel Xeon).", "rev-vdW-DF2 single points on 3 structures in the DFT code, with a search for lower electronic states (84 atoms): 226 s on 16 vCPUs (AMD EPYC).", "RPBE single points on 3 structures in the DFT code, with a search for lower electronic states (84 atoms): 316 s on 16 vCPUs (Intel Xeon).", "HSE06-D3(BJ) single points on 3 structures in the DFT code, with a search for lower electronic states (84 atoms): 2,181 s on 16 vCPUs (Intel Xeon).", "r²SCAN+rVV10 force constants by finite differences in the DFT code, 4 runs (82 to 84 atoms): 656 to 1,661 s each on 16 vCPUs (AMD EPYC, Intel Xeon).", "r²SCAN+rVV10 force constants by finite differences in the DFT code (2 atoms): 21 s on 8 vCPUs (AMD EPYC).", "single points of a molecule or a capped cluster in HSE06-D3(BJ), ωB97M-V, r²SCAN+rVV10, in a triple-zeta basis, in the DFT code, 5 runs (2 to 22 atoms): 4 to 36 s each on 8 vCPUs (AMD EPYC, Intel Xeon).", "CCSD(T) of a molecule or a capped cluster in a triple-zeta basis, with MP2 in a quadruple-zeta one, in the DFT code (20 atoms): 122 s on 16 vCPUs (AMD EPYC).", "CCSD(T) of a molecule or a capped cluster in a triple-zeta basis, with MP2 in a quadruple-zeta one, in the DFT code (2 atoms): 4 s on 8 vCPUs (AMD EPYC).", "CCSD(T) of a molecule or a capped cluster in a triple-zeta basis, with MP2 in a quadruple-zeta one, in the DFT code, 3 runs (22 atoms): 115 to 137 s each on 32 vCPUs (AMD EPYC, Intel Xeon)."]}